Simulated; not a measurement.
{"formula": "Nb2VMo2", "space_group": "R-3m", "property": "electric field gradients and quadrupole couplings", "method": {"name": "r²SCAN", "program": "dft", "known_error": "In our tests on 74 crystals, 83 quadrupole couplings of various elements lay typically 10% from the measured ones, and within 25% four times in five, though small ones can be far off."}, "notes": ["The gradients are for atoms at rest. Vzz is the tensor's principal value of largest size. A coupling is the size of eQVzz/h, for the isotope's tabulated quadrupole moment Q (Stone, IAEA, INDC(NDS)-0833, 2021)."], "caution": "Some of these results are doubtful; see the notes after them.", "values": {"sites": {"Nb": {"Vzz_1e21_V_per_m2": -2.48, "asymmetry": 0.0, "Vzz_axis": "along c (along its bonds to Mo and V)", "isotope": "93Nb", "quadrupole_coupling_size_MHz": 19.2, "highest_NQR_line_MHz": 3.2}, "V": {"Vzz_1e21_V_per_m2": 0.87, "asymmetry": 0.0, "isotope": "51V", "quadrupole_coupling_size_MHz": 1.1, "highest_NQR_line_MHz": 0.236}, "Mo": {"Vzz_1e21_V_per_m2": null}}}, "structure": {"cell": {"a": 4.442, "c": 14.04}, "sites": [["Nb", "6c", 0, 0, 0.2043], ["V", "3a", 0, 0, 0], ["Mo", "6c", 0, 0, 0.3999]], "relaxed_in": "r²SCAN", "starting_structure": "a calculated one from the Alexandria database"}, "ground_state": {"method": "r²SCAN", "program": "dft", "energy_above_hull_meV_per_atom": 46, "magnetic_order": "none"}, "notes_on_the_results": {"notes": ["In 10²¹ V/m², Vzz comes out as +0.13 (asymmetry 0.00) at Mo. That isn't given as a value, since it changes much with the k-points.", "By Löwdin's projections, Nb's d orbitals hold 4.39 electrons, and dxy + dx²−y² − (dxz + dyz)/2 − dz² is +0.06, with z along the axis of Vzz. These counts move charge from anions to cations, so they compare only between sites with like neighbours, and to about 0.03 electron. A positive imbalance makes Vzz more positive, but uneven p orbitals, which aren't counted, often outweigh it.", "At V, a coarser mesh of k-points may change the gradient by up to a quarter, or by 0.04 × 10²¹ V/m² where it is small."]}, "run_times": {"this_property": ["r²SCAN single point with electric field gradients (5 atoms, 5,400 k-points): 14 s on 16 vCPUs (AMD EPYC).", "r²SCAN single point with electric field gradients (5 atoms, 2,560 k-points): 20 s on 4 vCPUs (AMD EPYC).", "r²SCAN single point (5 atoms, 11×11×11 k-mesh): 16 s on 4 vCPUs (AMD EPYC).", "Together these used 6.1 vCPU-minutes."]}}